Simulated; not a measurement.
{"formula": "Na(CH4ON2)Cl·H2O", "space_group": "C2", "property": "Seebeck coefficient against doping and temperature", "of": {"carriers": "holes"}, "method": {"name": "Boltzmann equation at a constant relaxation time, on r²SCAN's bands with spin–orbit coupling and without rVV10", "program": "The DFT code and BoltzTraP2 26.3.1", "known_error": "In our only tests with gaps over 1 eV in r²SCAN, on three oxides and TiCoSb, whose gaps reach 2.2 eV, it fell short of all 14 measured coefficients, typically by a third. Our checks add no k-points between the lines that a note describes, so a value can occasionally be off by several times what they show, above all where many bands cross near an edge, as in a supercell."}, "notes": ["Each mass is that of one parabolic band with as many holes and the same conductivity or Seebeck coefficient.", "While one sign of carrier conducts, the coefficient depends on how the relaxation time changes with energy, and not on its length. The second set of values has scattering in proportion to the density of states, which in doped crystals missed measurements by more, nearly always falling short, and sometimes had the wrong sign.", "Doping only moves the Fermi level in the static crystal's bands, which is crude at 10²¹ per cm³. Phonon drag and polarons are left out, and whether the crystal can be so doped or so heated isn't calculated.", "The remaining notes are on the crystal's structure and ground state.", "The gap in r²SCAN+rVV10 is typically 20 to 30% too narrow, by our tests."], "caution": "Some of these results are doubtful; see the notes after them.", "structure": {"cell": {"a": 18.275, "b": 5.074, "c": 6.353, "beta": 109.27}, "sites": [["Na", "4c", 0, 0, 0.2379], ["C", "4c", 0.1622, 0.7943, 0.1704], ["O", "2a", 0, 0.3517, 0], ["O", "2b", 0, 0.6836, 0.5], ["O", "4c", 0.0895, 0.8001, 0.0839], ["N", "4c", 0.1976, 0.6233, 0.3338], ["N", "4c", 0.2073, 0.963, 0.105], ["H", "4c", 0.0433, 0.4763, 0.0413], ["H", "4c", 0.0441, 0.563, 0.5461], ["H", "4c", 0.165, 0.4971, 0.389], ["H", "4c", 0.1823, 0.0683, 0.9642], ["H", "4c", 0.2559, 0.6006, 0.3861], ["H", "4c", 0.2343, 0.4527, 0.8289], ["Cl", "4c", 0.117, 0.2161, 0.6066]], "relaxed_in": "r²SCAN+rVV10", "starting_structure": "a measured one from the Crystallography Open Database"}, "values": {"net_doping_per_cm3": [1e+18, 1e+19, 1e+20, 1e+21], "seebeck_coefficient_microvolt_per_K": {"300 K": [746, 547, 349, 158], "600 K": [799, 600, 402, 202], "900 K": [817, 619, 420, 218]}, "seebeck_coefficient_with_scattering_by_density_of_states_microvolt_per_K": {"300 K": [728, 530, 332, 143], "600 K": [799, 601, 403, 208], "900 K": [828, 629, 431, 232]}, "seebeck_coefficient_by_axis_microvolt_per_K": {"best conducting": {"300 K": [753, 554, 357, 168], "600 K": [807, 608, 410, 210], "900 K": [823, 624, 426, 224]}, "second": {"300 K": [732, 534, 335, 136], "600 K": [778, 580, 381, 181], "900 K": [799, 600, 402, 200]}, "third": {"300 K": [null, null, null, null], "600 K": [null, null, null, null], "900 K": [null, null, null, null]}}, "conductivity_over_relaxation_time_1e18_per_ohm_m_s": {"300 K": [0.0053, 0.053, 0.53, 5.0], "600 K": [0.0045, 0.045, 0.45, 4.3], "900 K": [0.0038, 0.038, 0.38, 3.7]}, "conductivity_over_relaxation_time_by_axis_1e18_per_ohm_m_s": {"best conducting": {"300 K": [0.011, 0.11, 1.1, 10], "600 K": [0.0098, 0.098, 0.97, 9.5], "900 K": [0.0086, 0.086, 0.86, 8.3]}, "second": {"300 K": [0.005, 0.05, 0.5, 4.5], "600 K": [0.0037, 0.037, 0.36, 3.3], "900 K": [0.0029, 0.029, 0.28, 2.6]}, "third": {"300 K": [null, null, null, null], "600 K": [null, null, null, null], "900 K": [null, null, null, null]}}, "fermi_level_below_the_valence_band_top_eV": {"300 K": [-0.17, -0.11, -0.05, 0.02], "600 K": [-0.38, -0.26, -0.14, -0.01], "900 K": [-0.61, -0.43, -0.25, -0.06]}, "conductivity_mass_in_electron_masses": {"300 K": [5.3, 5.3, 5.3, 5.7], "600 K": [6.3, 6.3, 6.3, 6.6], "900 K": [7.3, 7.3, 7.4, 7.7]}, "seebeck_mass_in_electron_masses": {"300 K": [7.1, 7.0, 7.0, 6.6], "600 K": [5.3, 5.3, 5.3, 4.9], "900 K": [4.1, 4.1, 4.1, 3.7]}, "highest_power_factor_over_relaxation_time_1e10_W_per_m_K2_s": {"300 K": 12, "600 K": 18, "900 K": 17}, "doping_at_that_power_factor_per_cm3": {"300 K": 9e+20, "600 K": 1e+21, "900 K": 1e+21}, "seebeck_coefficient_at_that_power_factor_microvolt_per_K": {"300 K": 167, "600 K": 202, "900 K": 218}, "gap_of_these_bands_eV": 5.62}, "ground_state": {"method": "r²SCAN+rVV10", "program": "dft", "energy_above_hull_meV_per_atom": 20, "magnetic_order": "none"}, "notes_on_the_results": {"notes": ["The holes are so heavy that they may hop rather than move in bands, which the calculation assumes.", "The bands have a gap of 5.62 eV, against a gap of 5.62 eV without spin–orbit coupling. Without spin–orbit coupling the ground state has a narrower gap, of 5.51 eV, but these bands' own was kept.", "Within 0.3 eV of their top, the valence bands have maxima at a point near k = (1, 0.39, 0) (2 valleys) and at the zone-boundary point k = (0.5, 0.5, 0) (one valley, in one spin–orbit branch, 0.05 eV lower). Here k is in the reciprocal axes of the conventional cell. Valleys with a barrier of under 15 meV between them count as one. Where the coupling parts the spins, a valley that is named for a point may lie beside it. Where two bands cross, the interpolation can make the crossing look like a valley.", "The sums count the calculated bands' states within 1.2 eV of the band edges, with BoltzTraP2's limit on the Fermi function's argument (fd._FD_XMAX) set to 60. For the second set, our script finds the mean squared velocity at each energy in bins of 0.005 meV, on up to eight randomly shifted k-meshes.", "BoltzTraP2 interpolated the bands from 1,369 k-points that symmetry leaves distinct, and misses further points near the edges by about 1 meV. The crystal's lattice planes lie up to 8.6 Å apart, so each k-point near a band edge was put on a line of 16 across the zone, at right angles to those planes. As a check, the sums were repeated with lines of half as many, and with a Fourier series that is smoother from one line to the next, each time with other random shifts. That changes the given tables of Seebeck coefficients and conductivities by 5% or less, with a coefficient's size taken as at least 86 μV/K and at most 500. Any that it changes by over 5%, or doesn't give, is null, as is an axis's coefficient wherever its conductivity is. So is any mass or power factor that rests on one, or itself changes by over 10%, or whose best doping isn't settled.", "The values without an axis are for grains of all orientations side by side. In so low a symmetry the axes are the conductivity's principal ones, which are found anew at each doping and temperature. It can conduct under 5% as well along the third as it does at best, so the coefficient there is of little use.", "The highest power factor is sought among the dopings of 10¹⁷ to 10²¹ per cm³ that give the coefficient the carriers' own sign, and leave the Fermi level within 0.5 eV of the gap. At 600 and 900 K it is still rising at one of those limits.", "The remaining notes are on the crystal's structure and ground state.", "Its volume ends 6% smaller than in the measured structure from which it began. The calculation leaves out thermal and zero-point expansion."]}, "run_times": {"this_property": ["r²SCAN single point (26 atoms, 36 k-points): 12 s on 4 vCPUs (AMD EPYC).", "r²SCAN single point (26 atoms, 144 k-points): 9 s on 16 vCPUs (AMD EPYC).", "r²SCAN single point with band energies (26 atoms, 36 k-points, bands at 86 k-points): 14 s on 16 vCPUs (AMD EPYC).", "r²SCAN single point with band energies (26 atoms, 36 k-points, bands at 14 k-points): 16 s on 4 vCPUs (AMD EPYC).", "r²SCAN+SOC single point with band energies, 3 runs (26 atoms, 36 k-points): from 23 s (bands at 46 k-points) to 73 s (bands at 180 k-points) on 16 vCPUs (AMD EPYC), summing to 2.4 min.", "r²SCAN+SOC single point with band energies, 5 runs (26 atoms, 36 k-points): from 3.0 min (bands at 216 k-points) to 11 min (bands at 215 k-points) on 16 vCPUs (Intel Xeon), summing to 31 min.", "BoltzTraP2, band interpolation and Boltzmann transport, 3 runs (26 atoms, 32 bands): from 63 s (693 irreducible k-points) to 79 s (1,369 irreducible k-points) on 4 vCPUs (AMD EPYC), summing to 3.6 min.", "BoltzTraP2, band interpolation and search for valleys (26 atoms, 32 bands, 297 irreducible k-points): 3 s on 4 vCPUs (AMD EPYC).", "Together these used 9.3 vCPU-hours."]}}